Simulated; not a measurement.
{"formula": "Ba2GeO4", "space_group": "Pnma", "property": "infrared spectrum", "method": {"name": "r²SCAN, from the harmonic vibrations at Γ and the Born charges", "program": "dft", "known_error": "In our tests of r²SCAN on 200 measured infrared and Raman lines of 41 crystals, half of the frequencies were within 1.6% and nine in ten within 7%, soft ones worst, but no intensity was compared with a measurement."}, "notes": ["By symmetry, the optical modes are 11Ag + 7B1g + 11B2g + 7B3g, seen in Raman spectra alone; 13B1u + 9B2u + 13B3u, seen in infrared spectra alone; and 10Au, seen in neither.", "Only a few kinds of bond are examined in naming a mode's motion, so it may also stretch others.", "The lines are at their harmonic, transverse frequencies. Stability away from Γ wasn't calculated. Intensities are areas, averaged over directions and for a mole of the formula as it's written. A relative one has the largest as 100, and is null where symmetry forbids the line. Brackets give the direction of the field that is absorbed. Only the main shares of the kinetic energy are given.", "The remaining notes are on the crystal's structure and ground state.", "The gap in r²SCAN is typically 20 to 30% too narrow, by our tests."], "caution": "Some of these results are doubtful; see the notes after them.", "structure": {"cell": {"a": 12.64, "b": 7.823, "c": 5.587}, "sites": [["Ba", "4a", 0, 0, 0], ["Ba", "4c", 0.2154, 0.25, 0.4849], ["Ge", "4c", 0.3997, 0.25, 0.9343], ["O", "4c", 0.0299, 0.25, 0.6899], ["O", "4c", 0.4065, 0.25, 0.2483], ["O", "8d", 0.1647, 0.5687, 0.311]], "relaxed_in": "r²SCAN", "starting_structure": "a calculated one from the Materials Project"}, "values": {"infrared_active_lines": 35, "strongest_line_cm-1": 657, "its_intensity_km_per_mol": 542, "total_intensity_km_per_mol": 3819, "highest_polar_longitudinal_frequency_cm-1": 757, "lines": [{"frequency_cm-1": 16, "symmetry": "Au", "relative_intensity": null, "raman_active": false, "kinetic_energy": "Ba 93%"}, {"frequency_cm-1": 53, "symmetry": "Au", "relative_intensity": null, "raman_active": false, "kinetic_energy": "Ba 60%, Ge 20%, O 20%"}, {"frequency_cm-1": 57, "symmetry": "B2u (∥ b)", "relative_intensity": 0, "raman_active": false, "kinetic_energy": "Ba 95%"}, {"frequency_cm-1": 58, "symmetry": "B3u (∥ a)", "relative_intensity": 1, "raman_active": false, "kinetic_energy": "Ba 67%, Ge 19%"}, {"frequency_cm-1": 60, "symmetry": "B3g", "relative_intensity": null, "raman_active": true, "kinetic_energy": "Ba 89%"}, {"frequency_cm-1": 67, "symmetry": "B1u (∥ c)", "relative_intensity": 0, "raman_active": false, "kinetic_energy": "Ba 89%"}, {"frequency_cm-1": 71, "symmetry": "Ag", "relative_intensity": null, "raman_active": true, "kinetic_energy": "Ba 87%"}, {"frequency_cm-1": 75, "symmetry": "B2u (∥ b)", "relative_intensity": 0, "raman_active": false, "kinetic_energy": "Ba 96%"}, {"frequency_cm-1": 77, "symmetry": "Au", "relative_intensity": null, "raman_active": false, "kinetic_energy": "Ba 83%"}, {"frequency_cm-1": 80, "symmetry": "B1u (∥ c)", "relative_intensity": 0, "raman_active": false, "kinetic_energy": "Ba 81%, O 16%"}, {"frequency_cm-1": 82, "symmetry": "B2g", "relative_intensity": null, "raman_active": true, "kinetic_energy": "Ba 88%"}, {"frequency_cm-1": 86, "symmetry": "B3u (∥ a)", "relative_intensity": 10, "raman_active": false, "kinetic_energy": "Ba 76%"}, {"frequency_cm-1": 88, "symmetry": "B3u (∥ a)", "relative_intensity": 2, "raman_active": false, "kinetic_energy": "Ba 87%"}, {"frequency_cm-1": 89, "symmetry": "B2u (∥ b)", "relative_intensity": 7, "raman_active": false, "kinetic_energy": "Ba 86%"}, {"frequency_cm-1": 91, "symmetry": "B1g", "relative_intensity": null, "raman_active": true, "kinetic_energy": "Ba 89%"}, {"frequency_cm-1": 92, "symmetry": "Ag", "relative_intensity": null, "raman_active": true, "kinetic_energy": "Ba 67%, Ge 22%"}, {"frequency_cm-1": 94, "symmetry": "B1u (∥ c)", "relative_intensity": 0, "raman_active": false, "kinetic_energy": "Ba 91%"}, {"frequency_cm-1": 98, "symmetry": "Au", "relative_intensity": null, "raman_active": false, "kinetic_energy": "Ba 93%"}, {"frequency_cm-1": 113, "symmetry": "B2g", "relative_intensity": null, "raman_active": true, "kinetic_energy": "Ba 72%, O 15%"}, {"frequency_cm-1": 131, "symmetry": "B1u (∥ c)", "relative_intensity": 5, "raman_active": false, "kinetic_energy": "Ba 61%, Ge 25%"}, {"frequency_cm-1": 134, "symmetry": "B3u (∥ a)", "relative_intensity": 3, "raman_active": false, "kinetic_energy": "Ba 84%"}, {"frequency_cm-1": 142, "symmetry": "B3g", "relative_intensity": null, "raman_active": true, "kinetic_energy": "Ge 50%, O 39%", "motion": "shifts GeO₄ groups"}, {"frequency_cm-1": 144, "symmetry": "B1g", "relative_intensity": null, "raman_active": true, "kinetic_energy": "Ge 55%, O 36%", "motion": "shifts GeO₄ groups"}, {"frequency_cm-1": 145, "symmetry": "B2u (∥ b)", "relative_intensity": 39, "raman_active": false, "kinetic_energy": "Ba 40%, O 37%, Ge 23%"}, {"frequency_cm-1": 146, "symmetry": "Ag", "relative_intensity": null, "raman_active": true, "kinetic_energy": "Ge 43%, O 31%, Ba 26%", "motion": "shifts GeO₄ groups"}, {"frequency_cm-1": 151, "symmetry": "Au", "relative_intensity": null, "raman_active": false, "kinetic_energy": "Ba 52%, O 33%, Ge 16%"}, {"frequency_cm-1": 155, "symmetry": "Ag", "relative_intensity": null, "raman_active": true, "kinetic_energy": "Ge 41%, O 41%, Ba 18%", "motion": "shifts GeO₄ groups"}, {"frequency_cm-1": 159, "symmetry": "B2g", "relative_intensity": null, "raman_active": true, "kinetic_energy": "Ge 52%, O 30%, Ba 18%", "motion": "shifts GeO₄ groups"}, {"frequency_cm-1": 159, "symmetry": "B3u (∥ a)", "relative_intensity": 37, "raman_active": false, "kinetic_energy": "Ba 57%, Ge 22%, O 21%"}, {"frequency_cm-1": 160, "symmetry": "B1u (∥ c)", "relative_intensity": 45, "raman_active": false, "kinetic_energy": "O 42%, Ge 31%, Ba 27%", "motion": "shifts GeO₄ groups"}, {"frequency_cm-1": 175, "symmetry": "B2g", "relative_intensity": null, "raman_active": true, "kinetic_energy": "Ge 54%, O 30%, Ba 15%", "motion": "shifts GeO₄ groups"}, {"frequency_cm-1": 180, "symmetry": "Au", "relative_intensity": null, "raman_active": false, "kinetic_energy": "O 78%", "motion": "turns GeO₄ groups"}, {"frequency_cm-1": 180, "symmetry": "B3g", "relative_intensity": null, "raman_active": true, "kinetic_energy": "O 89%", "motion": "turns GeO₄ groups"}, {"frequency_cm-1": 181, "symmetry": "B3u (∥ a)", "relative_intensity": 1, "raman_active": false, "kinetic_energy": "Ba 45%, O 33%, Ge 23%"}, {"frequency_cm-1": 187, "symmetry": "B2u (∥ b)", "relative_intensity": 5, "raman_active": false, "kinetic_energy": "O 82%", "motion": "turns GeO₄ groups"}, {"frequency_cm-1": 190, "symmetry": "B2u (∥ b)", "relative_intensity": 2, "raman_active": false, "kinetic_energy": "O 96%", "motion": "turns GeO₄ groups"}, {"frequency_cm-1": 192, "symmetry": "B1u (∥ c)", "relative_intensity": 0, "raman_active": false, "kinetic_energy": "O 51%, Ba 25%, Ge 24%"}, {"frequency_cm-1": 193, "symmetry": "B1g", "relative_intensity": null, "raman_active": true, "kinetic_energy": "O 92%", "motion": "turns GeO₄ groups"}, {"frequency_cm-1": 197, "symmetry": "B1u (∥ c)", "relative_intensity": 9, "raman_active": false, "kinetic_energy": "Ba 56%, O 34%"}, {"frequency_cm-1": 199, "symmetry": "Au", "relative_intensity": null, "raman_active": false, "kinetic_energy": "O 94%", "motion": "turns GeO₄ groups"}, {"frequency_cm-1": 218, "symmetry": "B1g", "relative_intensity": null, "raman_active": true, "kinetic_energy": "O 99%", "motion": "turns GeO₄ groups"}, {"frequency_cm-1": 219, "symmetry": "B2g", "relative_intensity": null, "raman_active": true, "kinetic_energy": "O 95%", "motion": "turns GeO₄ groups"}, {"frequency_cm-1": 221, "symmetry": "B3u (∥ a)", "relative_intensity": 0, "raman_active": false, "kinetic_energy": "O 85%", "motion": "turns GeO₄ groups"}, {"frequency_cm-1": 224, "symmetry": "B3g", "relative_intensity": null, "raman_active": true, "kinetic_energy": "O 98%", "motion": "turns GeO₄ groups"}, {"frequency_cm-1": 225, "symmetry": "Ag", "relative_intensity": null, "raman_active": true, "kinetic_energy": "O 94%", "motion": "turns GeO₄ groups"}, {"frequency_cm-1": 304, "symmetry": "B2u (∥ b)", "relative_intensity": 0, "raman_active": false, "kinetic_energy": "O 99%", "motion": "bends GeO₄ groups"}, {"frequency_cm-1": 304, "symmetry": "Au", "relative_intensity": null, "raman_active": false, "kinetic_energy": "O 99%", "motion": "bends GeO₄ groups"}, {"frequency_cm-1": 308, "symmetry": "B3g", "relative_intensity": null, "raman_active": true, "kinetic_energy": "O 98%", "motion": "bends GeO₄ groups"}, {"frequency_cm-1": 308, "symmetry": "B1g", "relative_intensity": null, "raman_active": true, "kinetic_energy": "O 99%", "motion": "bends GeO₄ groups"}, {"frequency_cm-1": 311, "symmetry": "Ag", "relative_intensity": null, "raman_active": true, "kinetic_energy": "O 95%", "motion": "bends GeO₄ groups"}, {"frequency_cm-1": 318, "symmetry": "B1u (∥ c)", "relative_intensity": 0, "raman_active": false, "kinetic_energy": "O 95%", "motion": "bends GeO₄ groups"}, {"frequency_cm-1": 320, "symmetry": "B2g", "relative_intensity": null, "raman_active": true, "kinetic_energy": "O 97%", "motion": "bends GeO₄ groups"}, {"frequency_cm-1": 337, "symmetry": "B3u (∥ a)", "relative_intensity": 21, "raman_active": false, "kinetic_energy": "O 92%", "motion": "bends GeO₄ groups"}, {"frequency_cm-1": 338, "symmetry": "B2u (∥ b)", "relative_intensity": 82, "raman_active": false, "kinetic_energy": "O 76%, Ge 23%", "motion": "bends GeO₄ groups"}, {"frequency_cm-1": 340, "symmetry": "Au", "relative_intensity": null, "raman_active": false, "kinetic_energy": "O 78%, Ge 20%", "motion": "bends GeO₄ groups"}, {"frequency_cm-1": 357, "symmetry": "B3u (∥ a)", "relative_intensity": 31, "raman_active": false, "kinetic_energy": "O 73%, Ge 26%", "motion": "bends GeO₄ groups"}, {"frequency_cm-1": 362, "symmetry": "B1u (∥ c)", "relative_intensity": 68, "raman_active": false, "kinetic_energy": "O 71%, Ge 29%", "motion": "bends GeO₄ groups"}, {"frequency_cm-1": 370, "symmetry": "B3u (∥ a)", "relative_intensity": 19, "raman_active": false, "kinetic_energy": "O 76%, Ge 23%", "motion": "bends GeO₄ groups"}, {"frequency_cm-1": 376, "symmetry": "Ag", "relative_intensity": null, "raman_active": true, "kinetic_energy": "O 82%, Ge 18%", "motion": "bends GeO₄ groups"}, {"frequency_cm-1": 385, "symmetry": "B1u (∥ c)", "relative_intensity": 7, "raman_active": false, "kinetic_energy": "O 91%", "motion": "bends GeO₄ groups"}, {"frequency_cm-1": 395, "symmetry": "Ag", "relative_intensity": null, "raman_active": true, "kinetic_energy": "O 79%, Ge 21%", "motion": "bends GeO₄ groups"}, {"frequency_cm-1": 403, "symmetry": "B2g", "relative_intensity": null, "raman_active": true, "kinetic_energy": "O 79%, Ge 21%", "motion": "bends GeO₄ groups"}, {"frequency_cm-1": 420, "symmetry": "B2g", "relative_intensity": null, "raman_active": true, "kinetic_energy": "O 88%", "motion": "bends GeO₄ groups"}, {"frequency_cm-1": 423, "symmetry": "B3g", "relative_intensity": null, "raman_active": true, "kinetic_energy": "O 90%", "motion": "bends GeO₄ groups"}, {"frequency_cm-1": 425, "symmetry": "B1g", "relative_intensity": null, "raman_active": true, "kinetic_energy": "O 91%", "motion": "bends GeO₄ groups"}, {"frequency_cm-1": 642, "symmetry": "Ag", "relative_intensity": null, "raman_active": true, "kinetic_energy": "O 81%, Ge 19%", "motion": "stretches Ge–O antisymmetrically"}, {"frequency_cm-1": 645, "symmetry": "B3u (∥ a)", "relative_intensity": 85, "raman_active": false, "kinetic_energy": "O 83%, Ge 17%", "motion": "stretches Ge–O antisymmetrically"}, {"frequency_cm-1": 648, "symmetry": "B2g", "relative_intensity": null, "raman_active": true, "kinetic_energy": "O 81%, Ge 19%", "motion": "stretches Ge–O antisymmetrically"}, {"frequency_cm-1": 657, "symmetry": "B2u (∥ b)", "relative_intensity": 100, "raman_active": false, "kinetic_energy": "O 81%, Ge 19%", "motion": "stretches Ge–O antisymmetrically"}, {"frequency_cm-1": 661, "symmetry": "B3g", "relative_intensity": null, "raman_active": true, "kinetic_energy": "O 80%, Ge 20%", "motion": "stretches Ge–O antisymmetrically"}, {"frequency_cm-1": 666, "symmetry": "Au", "relative_intensity": null, "raman_active": false, "kinetic_energy": "O 80%, Ge 20%", "motion": "stretches Ge–O antisymmetrically"}, {"frequency_cm-1": 672, "symmetry": "B1g", "relative_intensity": null, "raman_active": true, "kinetic_energy": "O 79%, Ge 21%", "motion": "stretches Ge–O antisymmetrically"}, {"frequency_cm-1": 685, "symmetry": "B1u (∥ c)", "relative_intensity": 76, "raman_active": false, "kinetic_energy": "O 81%, Ge 19%", "motion": "stretches Ge–O antisymmetrically"}, {"frequency_cm-1": 695, "symmetry": "B3u (∥ a)", "relative_intensity": 10, "raman_active": false, "kinetic_energy": "O 80%, Ge 20%", "motion": "stretches Ge–O antisymmetrically"}, {"frequency_cm-1": 703, "symmetry": "Ag", "relative_intensity": null, "raman_active": true, "kinetic_energy": "O 83%, Ge 17%", "motion": "stretches Ge–O antisymmetrically"}, {"frequency_cm-1": 706, "symmetry": "B1u (∥ c)", "relative_intensity": 21, "raman_active": false, "kinetic_energy": "O 81%, Ge 19%", "motion": "stretches Ge–O antisymmetrically"}, {"frequency_cm-1": 711, "symmetry": "B2g", "relative_intensity": null, "raman_active": true, "kinetic_energy": "O 81%, Ge 18%", "motion": "stretches Ge–O antisymmetrically"}, {"frequency_cm-1": 716, "symmetry": "B1u (∥ c)", "relative_intensity": 16, "raman_active": false, "kinetic_energy": "O 98%", "motion": "stretches Ge–O symmetrically"}, {"frequency_cm-1": 717, "symmetry": "B3u (∥ a)", "relative_intensity": 0, "raman_active": false, "kinetic_energy": "O 100%", "motion": "stretches Ge–O symmetrically"}, {"frequency_cm-1": 721, "symmetry": "Ag", "relative_intensity": null, "raman_active": true, "kinetic_energy": "O 98%", "motion": "stretches Ge–O"}, {"frequency_cm-1": 722, "symmetry": "B2g", "relative_intensity": null, "raman_active": true, "kinetic_energy": "O 99%", "motion": "stretches Ge–O symmetrically"}]}, "ground_state": {"method": "r²SCAN", "program": "dft", "energy_above_hull_meV_per_atom": 72, "magnetic_order": "none"}, "notes_on_the_results": {"notes": ["The second strongest line, at 645 cm⁻¹, is 85% as strong as the strongest, so a small error could make them change places.", "The Born charges, as means over directions and each element's atoms, are 2.64 for Ba, 2.90 for Ge and −2.04 for O. A line's dipole needn't follow from the mean Born charges, since their principal values run from 1.89 to 3.36 for Ba and from −2.81 to −1.68 for O.", "The lowest vibration at Γ, at 16 cm⁻¹, is too near zero to tell whether the crystal would distort.", "The remaining notes are on the crystal's structure and ground state.", "The crystal lies 72 meV per atom above another structure of this formula, one from the Materials Project in space group P2_1/c."]}, "run_times": {"this_property": ["r²SCAN DFPT Γ-point phonons, permittivity and Born charges with their ground state (28 atoms, 16 k-points, further k-points of its own for the field's response): 69 s on 16 vCPUs (AMD EPYC)."]}}